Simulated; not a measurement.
{"formula": "LiPuN2", "space_group": "I4_1/amd", "property": "Bader charges", "method": {"name": "r²SCAN, with Bader's analysis of the density", "program": "our DFT code", "known_error": "In our tests on over 100 crystals, our DFT code's and VASP's mean charges of an element differed by 0.01 e in the median, and by about 0.3 e at most, in perchlorates, where our DFT code's match a calculation with all the electrons."}, "notes": ["A Bader charge is not an oxidation state: in a salt it's usually smaller, and in an alloy it also counts how the atoms share the space.", "Our own script averages the atoms' charges, and gives any maximum of the density on a bond between two like atoms of a non-metal or metalloid to those atoms.", "Electrons between the atoms, as in an electride, count as an atom's unless the density has a maximum there.", "The values leave out spin–orbit coupling.", "The remaining notes are on the crystal's structure and ground state.", "A partly filled 5f shell has several states in r²SCAN, and a calculation can end in one that is up to 0.1 eV per atom above the lowest, with another gap and another ranking of the magnetic orders. In our tests, r²SCAN's volumes for metals with moments on plutonium ran from 6% too small to 10% too large.", "The ground state's moments on plutonium are the spins alone, without the orbital moments that spin–orbit coupling brings. The real moments on plutonium, and their order, may be quite different, and in many such metals they vanish.", "DFT can miss strong correlation in the 5f bands of plutonium, so the real states at the Fermi level may be quite different.", "r²SCAN can give a metal moments that are too large, or that the real one lacks, and can choose the wrong order."], "values": {"mean_charges_e": {"Li": 0.88, "Pu": 2.15, "N": -1.51}, "mean_basin_volumes_Å3": {"Li": 3.5, "Pu": 16.0, "N": 16.1}}, "structure": {"origin_choice": 2, "cell": {"a": 4.309, "c": 11.138}, "sites": [["Li", "4a", 0, 0.75, 0.125], ["Pu", "4b", 0, 0.25, 0.375], ["N", "8e", 0, 0.25, 0.1659]], "relaxed_in": "r²SCAN", "starting_structure": "a calculated one, made by putting other elements into a structure from the Materials Project or the Crystallography Open Database and relaxing it with the learned potential PET-OMat"}, "ground_state": {"method": "r²SCAN", "program": "our DFT code", "energy_above_hull_meV_per_atom": 0, "magnetic_order": "ferromagnetic"}, "notes_on_the_results": {"notes": ["The remaining notes are on the crystal's structure and ground state.", "Spin–orbit coupling takes the ground state's density of states at the Fermi level from 0.30 to 0.06 per eV per atom."]}, "run_times": {"this_property": ["Our DFT code, r²SCAN single point with Bader charges (8 atoms, 864 k-points, spin-polarised): 1.9 min on 4 vCPUs (Intel Xeon)."]}}